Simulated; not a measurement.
{"formula": "CsAcSnS3", "space_group": "P2_1/m", "property": "Bader charges", "method": {"name": "r²SCAN+rVV10, with Bader's analysis of the density", "program": "our DFT code", "known_error": "In our tests on over 100 crystals, our DFT code's and VASP's mean charges of an element differed by 0.01 e in the median, and by about 0.3 e at most, in perchlorates, where our DFT code's match a calculation with all the electrons."}, "notes": ["Sites are numbered by element in the order of the structure's list, and are given only where an element's atoms differ by 0.05 e or more.", "A Bader charge is not an oxidation state: in a salt it's usually smaller, and in an alloy it also counts how the atoms share the space.", "Our own script averages the atoms' charges, and gives any maximum of the density on a bond between two like atoms of a non-metal or metalloid to those atoms.", "The values leave out spin–orbit coupling.", "The remaining notes are on the crystal's structure and ground state.", "The gap in r²SCAN+rVV10 is typically 20 to 30% too narrow, by our tests."], "structure": {"cell": {"a": 8.878, "b": 4.257, "c": 11.741, "beta": 106.16}, "sites": [["Cs", "2e", 0.2435, 0.25, 0.2142], ["Ac", "2e", 0.8397, 0.25, 0.352], ["Sn", "2e", 0.3635, 0.25, 0.9349], ["S", "2e", 0.4077, 0.25, 0.7331], ["S", "2e", 0.8264, 0.25, 0.0923], ["S", "2e", 0.9215, 0.25, 0.6127]], "relaxed_in": "r²SCAN+rVV10", "starting_structure": "a calculated one from the Alexandria database"}, "values": {"mean_charges_e": {"Cs": 0.82, "Ac": 2.06, "Sn": 0.87, "S": -1.25}, "charges_of_unlike_sites_e": {"S1": -1.23, "S2": -1.12, "S3": -1.4}, "mean_basin_volumes_Å3": {"Cs": 39.2, "Ac": 25.3, "Sn": 25.0, "S": 36.9}}, "ground_state": {"method": "r²SCAN+rVV10", "program": "our DFT code", "energy_above_hull_meV_per_atom": 60, "magnetic_order": "none"}, "notes_on_the_results": {"notes": ["The basins leave out 6% of the cell, where the density is under 0.001 electrons per bohr³."]}, "run_times": {"this_property": ["Our DFT code, r²SCAN+rVV10 single point with Bader charges (12 atoms, 100 k-points): 17 s on 16 vCPUs (Intel Xeon)."]}}